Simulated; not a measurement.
{"formula": "BaSr2TeO6", "space_group": "R-3", "property": "phonon spectrum", "method": {"name": "harmonic phonons by finite displacements in r²SCAN", "program": "Our DFT code for the forces and phonopy 4.13 for the interpolation, with our own scripts for the force constants and sums", "known_error": "In our tests of r²SCAN, 11 of 136 crystals with a measured structure had an imaginary mode, and in 7 crystals whose lowest mode was at 20i to 73i cm⁻¹, VASP's lay within 9 cm⁻¹ of it."}, "notes": ["The force constants are from frozen waves at 4 distinct wavevectors, on a superlattice that is at least 12 Å across.", "The LO–TO splitting is from Born charges and ε∞ found by perturbation theory in our DFT code with r²SCAN.", "The zone's boundary is listed only where a wave doubles the cell.", "The dispersion's lines are in the reciprocal axes of the conventional cell, and run from Γ up to the wave that doubles the primitive cell. A point with * is interpolated, which is least sure for the lowest branches, and can make a real mode imaginary. At ζ = 0 the longitudinal modes have their shift for that direction.", "A negative frequency is an imaginary one.", "Wavevectors q are in the reciprocal axes of the conventional cell.", "The values leave out spin–orbit coupling.", "The remaining notes are on the crystal's structure and ground state.", "The gap in r²SCAN is typically 20 to 30% too narrow, by our tests."], "caution": "Some of these results are doubtful; see the notes after them.", "values": {"has_imaginary_modes": true, "most_imaginary_frequency_cm-1": -19, "most_imaginary_at": "q = (1/2, 0, 1/2)", "highest_frequency_cm-1": 697, "optical_frequencies_at_gamma_cm-1": [107, 118, 119, 119, 136, 138, 138, 157, 157, 184, 184, 248, 263, 263, 307, 378, 391, 391, 397, 417, 417, 568, 568, 593, 593, 603, 695], "frequencies_at_zone_boundary_cm-1": {"q = (1/2, 0, 1/2)": [-19, 60, 65, 92, 96, 106, 127, 132, 141, 141, 160, 168, 169, 180, 219, 274, 293, 306, 382, 386, 400, 409, 431, 461, 551, 573, 610, 612, 672, 695], "q = (0, 0, 3/2)": [29, 29, 50, 100, 107, 107, 126, 126, 151, 174, 174, 174, 175, 175, 201, 280, 280, 339, 402, 402, 408, 408, 426, 430, 553, 553, 603, 603, 693, 694], "q = (0, 1/2, 1)": [62, 72, 76, 79, 89, 100, 108, 119, 128, 145, 156, 162, 172, 186, 228, 283, 287, 302, 384, 391, 407, 415, 433, 450, 577, 594, 601, 621, 631, 696]}, "dispersion_cm-1": {"(ζ, 0, 0)": {"ζ = 0": [0, 0, 0, 107, 118, 119, 119, 136, 138, 139, 157, 184, 184, 208, 248, 263, 263, 307, 378, 391, 397, 417, 417, 460, 568, 568, 593, 603, 687, 695], "ζ = 3/4*": [38, 59, 68, 83, 97, 106, 114, 132, 140, 160, 162, 169, 178, 186, 217, 275, 289, 318, 384, 397, 398, 414, 429, 450, 561, 570, 596, 614, 675, 694], "ζ = 3/2": [62, 72, 76, 79, 89, 100, 108, 119, 128, 145, 156, 162, 172, 186, 228, 283, 287, 302, 384, 391, 407, 415, 433, 450, 577, 594, 601, 621, 631, 696]}, "(ζ, ζ, 0)": {"ζ = 0": [0, 0, 0, 107, 118, 119, 119, 136, 138, 139, 157, 184, 184, 208, 248, 263, 263, 307, 378, 391, 397, 417, 417, 460, 568, 568, 593, 603, 687, 695], "ζ = 1/3*": [34, 55, 70, 83, 91, 105, 125, 130, 135, 144, 157, 166, 171, 179, 221, 283, 291, 302, 383, 386, 403, 411, 442, 449, 561, 590, 608, 611, 652, 696], "ζ = 1/2": [62, 72, 76, 79, 89, 100, 108, 119, 128, 145, 156, 162, 172, 186, 228, 283, 287, 302, 384, 391, 407, 415, 433, 450, 577, 594, 601, 621, 631, 696]}, "(0, 0, ζ)": {"ζ = 0": [0, 0, 0, 109, 118, 119, 119, 138, 138, 157, 157, 184, 184, 211, 248, 263, 263, 307, 391, 391, 397, 417, 417, 449, 568, 568, 593, 593, 690, 695], "ζ = 3/4*": [35, 35, 69, 88, 104, 104, 127, 138, 138, 160, 160, 181, 181, 196, 224, 273, 273, 325, 394, 394, 409, 415, 415, 443, 560, 560, 599, 599, 691, 695], "ζ = 3/2": [29, 29, 50, 100, 107, 107, 126, 126, 151, 174, 174, 174, 175, 175, 201, 280, 280, 339, 402, 402, 408, 408, 426, 430, 553, 553, 603, 603, 693, 694]}}, "density_of_states": {"bin_width_cm-1": 40, "percent_of_modes": [2, 8, 12, 13, 11, 3, 2, 7, 0, 8, 9, 3, 0, 1, 7, 6, 3, 4], "percent_imaginary": 0.1}, "mean_frequency_cm-1": null, "zero_point_energy_meV_per_atom": null, "vibrational_entropy_J_per_K_mol_atoms": null, "isochoric_heat_capacity_J_per_K_mol_atoms": null}, "structure": {"cell": {"a": 6.234, "c": 14.43}, "sites": [["Ba", "3a", 0, 0, 0], ["Sr", "6c", 0, 0, 0.2692], ["Te", "3b", 0, 0, 0.5], ["O", "18f", 0.0247, 0.2636, 0.5789]], "relaxed_in": "r²SCAN", "starting_structure": "a calculated one from the Open Quantum Materials Database"}, "ground_state": {"method": "r²SCAN", "program": "our DFT code", "energy_above_hull_meV_per_atom": 97, "magnetic_order": "none"}, "notes_on_the_results": {"notes": ["There are imaginary modes at 1 of the 4 wavevectors that were calculated. The lowest calculated mode is 19i cm⁻¹ at q = (1/2, 0, 1/2). It has 40% of its kinetic energy on Ba, 34% on Sr and 27% on O. O moves furthest. So the crystal would probably distort at 0 K, unless zero-point motion prevents it. Heat can make such a structure stable, which harmonic phonons can't show.", "The optical frequencies at Γ are without the shift of the longitudinal modes, which takes none above the highest.", "The sums over the modes don't count as values, since they need every mode to be real. With every imaginary mode, which is 0.1% of all, taken as a real one of the same size, the sums over the zone give a mean frequency of 298 cm⁻¹, a zero-point energy of 55.5 meV per atom, and at 298 K an entropy of 25.5 and a heat capacity of 20.3 J/(K·mol of atoms). The lowest gap in the spectrum runs from 248 to 263 cm⁻¹."]}, "run_times": {"this_property": ["Our DFT code, r²SCAN single point, 51 runs: from 9 s (10 atoms, 4×4×4 k-mesh) to 34 s (20 atoms, 32 k-points) on 4 vCPUs (Intel Xeon), summing to 21 min.", "Our DFT code, r²SCAN DFPT permittivity and Born charges with their ground state (10 atoms, 4×4×4 k-mesh, further k-points of its own for the field's response): 6 s on 16 vCPUs (Intel Xeon).", "phonopy, phonon spectrum and thermal properties from given force constants (10 atoms): 3 s on 4 vCPUs (AMD EPYC).", "phonopy, phonon density of states from given force constants (10 atoms): 3 s on 4 vCPUs (AMD EPYC).", "phonopy, phonon dispersion from given force constants (10 atoms): 1 s on 4 vCPUs (AMD EPYC).", "Together these used 87 vCPU-minutes."]}}